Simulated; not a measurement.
{"property": "migration barrier, by several methods", "host": "HfSiO4", "host_structure": "zircon-type", "defect": "interstitial H", "charge": -1, "unpaired_electrons": 0, "definition": "The highest point of the lowest path that was found on which the guest can travel without end in at least one direction, counted from the defect's lowest form (a form is a relaxed local minimum), at a fixed charge and spin. As for diffusion in equilibrium, the path needn't pass through that form, though a guest that starts there has to get out of it first. The guest may take a host atom's site while that atom stays beside it (within 3.3 Å for the lowest form, unless the path has a lower one, and about 4.7 Å on the way, or 0.3 Å more in the larger cell). It leaves out the energy to form the defect, and any trapping at others. That path is r²SCAN's, for travel in all three dimensions. A rough first look in r²SCAN tried the charges +1 and −1. This one was taken as the lowest of those over part of the gap. It needn't be the stable one at a given Fermi level.", "in_every_method": "The structures are r²SCAN's, in fixed supercells on the host's r²SCAN lattice, and the other methods' values are at those. A method shares the doubts of those that it builds on. There is no zero-point, thermal or spin–orbit term, and the two functionals have no added dispersion term. The values are for supercells with no spin polarisation, and a state with opposite moments on two parts of the defect can be lower. A charged cell has a uniform background, and no correction, which would nearly cancel in a barrier.", "check_against_measurements": "The only measured barriers of interstitials in oxides were of H, Li and He in TiO₂, SnO₂ and In₂O₃. The methods agreed far better with each other than with those. The search can miss a lower form or path, which no later method would mend, and a measured barrier can include trapping or be along a harder direction.", "methods": [{"method": "r²SCAN", "program": "dft", "how": "Plane-wave PAW DFT, on the host's r²SCAN lattice, with the supercell fixed and all atoms free. Forms were relaxed from many starts and joined by climbing-image elastic bands, in r²SCAN at 420 eV, in 96 sites with one mean-value k-point. The search then went on from its low forms and hops in 324 sites with the Γ point. In all it took 51 relaxations and 21 bands in r²SCAN. r²SCAN's barrier is from single points on the deciding structures, at 520 eV with one mean-value k-point. Those runs were made earlier, and aren't among the times below.", "known_error": "It missed 5 measured barriers in oxides by 0.42 eV on average (at worst 1.16 too low).", "barrier_eV": 0.45}, {"method": "HSE06", "program": "dft", "how": "r²SCAN's value, plus the change from r²SCAN to HSE06 in self-consistent single points, in 96 sites at 520 eV with one mean-value k-point.", "known_error": "It missed 5 measured barriers in oxides by 0.44 eV on average (at worst 1.17 too low).", "barrier_eV": 0.45}, {"method": "RPA+ on r²SCAN's orbitals", "program": "dft", "how": "r²SCAN's value, plus the change from r²SCAN to exact exchange with random-phase correlation and a local short-range correction, evaluated once on r²SCAN's orbitals. That is for the whole cell of 96 sites at 500 eV, without the cores' correlation, at the one k-point (½, ½, 0).", "known_error": "It missed 5 measured barriers in oxides by 0.47 eV on average (at worst 1.16 too low). Another k-point moved its change by up to 0.24 eV in a test with a small gap, and by 0.03 or less in four others.", "barrier_eV": 0.36, "each_run_with_its_scf": ["37.6 minutes on 32 vCPUs, with 26 GiB", "33.0 minutes on 32 vCPUs, with 26 GiB"]}, {"method": "RPA+ on HSE06's orbitals", "program": "dft", "how": "HSE06's value, plus the change from HSE06 to exact exchange with random-phase correlation and a local short-range correction, evaluated once on HSE06's orbitals. That is for the whole cell of 96 sites at 500 eV, without the cores' correlation, at the one k-point (½, ½, 0).", "known_error": "It missed 5 measured barriers in oxides by 0.47 eV on average (at worst 1.16 too low). Other k-points moved its change by up to 0.05 eV in five hops in Si and Ge.", "barrier_eV": 0.37, "each_run_with_its_scf": ["36.6 minutes on 32 vCPUs, with 40 GiB", "46.0 minutes on 32 vCPUs, with 40 GiB"]}, {"method": "CCSD(T) embedded in RPA+", "program": "dft", "how": "The value in RPA+ on HSE06's orbitals, plus the change when coupled cluster with singles, doubles and perturbative triples replaces it for 58 electrons on and around 1 H, 2 Si and 7 O, in the same cell and at the same k-point. It keeps about 8 to 11 virtual natural orbitals for each occupied one, with an MP2 correction for more. The rest of the crystal stays in RPA+.", "known_error": "It missed 5 measured barriers in oxides by 0.46 eV on average (at worst 1.13 too low). A larger region or more virtual orbitals moved it by up to 0.03 eV in five simple closed-shell hops.", "barrier_eV": 0.4, "each_run_with_its_scf_and_rpa": ["87.9 minutes on 32 vCPUs, with 40 GiB", "80.6 minutes on 32 vCPUs, with 40 GiB"]}], "warnings_in_those_runs": {"correlation_precision": "With these settings, the correlated method runs partly below double precision."}, "structures": {"about": "r²SCAN's places in the smaller cell, in Å, of the atoms near the change, at the minimum and then at the saddle, where like atoms are paired by nearness. The saddle needn't lie beside the minimum, so the arrows needn't show a single hop, and an atom's periodic image may be nearer to the guest than the place that is shown. A star marks CCSD(T)'s region.", "unit_cell_ang": [[6.582, 0.0, 0.0], [0.0, 6.582, 0.0], [0.0, 0.0, 5.971]], "supercell_ang": [[-6.582, 6.582, 5.971], [6.582, -6.582, 5.971], [6.582, 6.582, -5.971]], "atoms": ["H* 0.00 0.00 0.00 → 0.43 1.20 -0.75", "Si* 1.45 -0.02 -0.69 → 1.47 0.16 -0.75", "Si* -1.45 -0.02 0.69 → -1.65 -0.01 0.73", "O* -0.42 -0.02 1.99 → -0.42 0.06 1.80", "O* 0.42 -0.02 -1.99 → 0.43 -0.46 -2.02", "O* 1.77 1.23 0.36 → 2.08 1.19 0.53", "O* -1.77 1.23 -0.36 → -1.76 1.18 -0.36", "O* 1.76 -1.26 0.36 → 1.54 -1.15 0.32", "O* -1.76 -1.26 -0.36 → -1.64 -1.25 -0.32", "O* 0.43 3.24 -1.17 → 0.45 3.38 -1.13", "O 2.77 -0.02 -1.78 → 2.77 0.09 -1.82", "Hf 1.68 -0.02 2.27 → 1.70 0.01 2.22", "Si 1.65 3.28 -2.24 → 1.64 3.27 -2.23", "Hf -1.68 -0.02 -2.27 → -1.61 -0.06 -2.27", "Hf 1.65 3.26 0.75 → 1.68 3.24 0.78", "Hf -1.66 3.26 -0.75 → -1.63 3.25 -0.75", "O -0.43 3.24 1.17 → -0.41 3.22 1.17", "O -1.65 2.06 -2.68 → -1.60 2.04 -2.67", "O 1.65 2.08 -3.33 → 1.57 2.05 -3.30", "O 2.86 3.29 -1.17 → 2.88 3.26 -1.18", "O -2.77 -0.02 1.78 → -2.85 -0.04 1.83"]}, "run_times": ["r²SCAN single point, in the DFT code, 2 runs (97 atoms): 10 to 11 s each on 16 vCPUs (AMD EPYC).", "HSE06 single point, in the DFT code, 2 runs (97 atoms): 55 to 71 s each on 16 vCPUs (AMD EPYC).", "RPA+ single point on r²SCAN's orbitals, in the DFT code, 2 runs (97 atoms): 1,980 to 2,256 s each on 32 vCPUs (AMD EPYC).", "RPA+ single point on HSE06's orbitals, in the DFT code, 2 runs (97 atoms): 2,200 to 2,758 s each on 32 vCPUs (AMD EPYC).", "CCSD(T) within RPA+ single point on HSE06's orbitals, in the DFT code, 2 runs (97 atoms): 4,835 to 5,278 s each on 32 vCPUs (AMD EPYC)."]}